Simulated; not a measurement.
{"formula": "Ba3Cr2O8", "space_group": "R-3m", "property": "relaxed structure and ground state", "method": {"name": "r²SCAN+D4", "program": "dft", "in_general": "The crystal is relaxed with density functional theory in a plane-wave PAW code, using r²SCAN+D4, with spin. That is r²SCAN, a meta-GGA functional, with the D4 correction for dispersion forces. DFT starts from a learned potential's guess (PET-MAD or PET-OMat) where that lies near the starting structure, and from the starting structure too where the guess goes far. A few collinear magnetic orders are tried wherever a moment survives, and the relaxation keeps the starting symmetry unless such an order lowers it. All this is at 0 K, for perfectly ordered crystals, without zero-point energy, spin–orbit coupling or a Hubbard U. D4 adds an attraction between pairs of atoms, whose strength goes by their elements, their numbers of neighbours and their estimated charges, and a term for triples. For many elements the pairs' strength can change abruptly with the number of neighbours, which put steps of up to 40 meV per atom in the energies of their measured crystals as we scaled the cells. Such steps turned up with Be, Na, Mg, K, Ca, Cr, Mn, Fe, Co, Ni, Rb, Sr, Tc, Ru, Pd, In, Sn, Cs, Ba, Eu, Re, Os, Tl and Pb, though seldom with some of them. Smaller ones, of up to about 7 meV per atom, also turned up with some of the other elements, most often Mo and W."}, "notes": ["The dispersion term of r²SCAN+D4 can change abruptly with an atom's number of neighbours. As we scaled measured crystals' cells, this put steps of up to 41 meV per atom in the energies of some with Cr, and of up to 10 meV per atom in the energies of some with Ba. We didn't check this crystal or its elements' references for such a step. One could make its cell and energy wrong."], "values": {"volume_Å3_per_atom": 15.53, "density_g_per_cm3": 5.3, "formation_energy_eV_per_atom": -2.771, "band_gap_eV": 0.17, "least_direct_gap_eV": 0.17, "magnetic_order": "antiferromagnetic", "net_spin_moment_μB_per_formula_unit": 0.0, "largest_atomic_spin_moment_μB": 0.74}, "structure": {"cell": {"a": 5.725, "c": 21.338}, "sites": [["Ba", "3a", 0, 0, 0], ["Ba", "6c", 0, 0, 0.2058], ["Cr", "6c", 0, 0, 0.4069], ["O", "6c", 0, 0, 0.3282], ["O", "18h", 0.1611, 0.8389, 0.5656]], "relaxed_in": "r²SCAN+D4", "starting_structure": "a measured one from the Crystallography Open Database", "before_relaxation": {"space_group": "R-3m", "cell": {"a": 5.745, "c": 21.388}, "sites": [["Ba", "3a", 0, 0, 0], ["Ba", "6c", 0, 0, 0.2059], ["Cr", "6c", 0, 0, 0.407], ["O", "6c", 0, 0, 0.3287], ["O", "18h", 0.1617, 0.8383, 0.5654]]}}, "measured": ["Measured at an unlisted temperature: a = 5.745 Å and c = 21.388 Å (Aczel et al., Acta Crystallographica E, 2007; COD 2216715). The relaxed volume is 0.9% smaller. In the measured cell, the relaxed fractional coordinates put every atom within 0.02 Å of its measured place."], "notes_on_the_results": {"notes": ["Relaxed Ba₃Cr₂O₈: space group R-3m, 13 atoms in the primitive cell, 15.53 Å³ per atom, 5.30 g/cm³", "Neighbours: Ba1 has 12 O (6 at 2.75 and 6 at 3.31 Å). Ba2 has 10 O (1 at 2.61, 3 at 2.81 and 6 at 2.92 Å). Cr has 4 O (1 at 1.68 and 3 at 1.70 Å) [CrO₄ tetrahedron]. O1 has 1 Cr at 1.68 Å and 4 Ba (1 at 2.61 and 3 at 3.31 Å). O2 has 1 Cr at 1.70 Å and 4 Ba (1 at 2.75, 1 at 2.81 and 2 at 2.92 Å). The shortest Ba–Cr distance is 3.50 Å, Ba–Ba 3.70 Å and Cr–Cr 3.97 Å.", "Formation energy: −2.771 eV per atom, from bcc Ba (space group Im-3m), antiferromagnetic bcc Cr (space group Im-3m) and O₂ molecules.", "Magnetism: undecided, since the lowest states are too close to rank with confidence. One has a net moment of 2.0 μB per formula unit, and the results here are for another, which is antiferromagnetic, with no net moment. Spins are opposed in all of the Cr–Cr pairs at 3.97 Å and in none at 4.56 Å. The spins form (001) layers 3.1 to 4.0 Å apart, two up and two down. The moments within atomic spheres, whose radii are about 0.4 of each atom's shortest bond and so grow with it, are Cr ±0.74 μB.", "This is the lowest state found from 24 collinear starts. On one structure close to the final one, rougher runs with fewer k-points give the states these energies in meV per Cr, by the share of Cr–Cr pairs that are opposed: this order (all at 3.97 Å and none at 4.56 Å), −0.7; parallel, 0; all at 3.97 Å and all at 4.56 Å, +0.2; none at 3.97 Å and 1/3 at 4.56 Å, +2.5. With each relaxed and with the full k-points, this state lies 0.7 meV per Cr below parallel spins. The list leaves out further states, from +3.4 up.", "The starting symmetry leaves electrons in a partly filled degenerate level, so strains that split it were tried too, and led to this state. Parallel spins weren't found with the same distortion, so the small difference between the two may hold more than a coupling of the spins, and isn't counted as one.", "That distortion shifts atoms by up to 0.05 Å, which is averaged out in the structure above.", "Band gap (r²SCAN+D4): 0.17 eV, direct. That is in the zone of the magnetic cell, which is twice as large as the crystal's primitive cell and folds its bands."]}, "run_times": {"this_calculation": ["r²SCAN+D4 single point, 16 runs: from 3 s (13 atoms, 108 k-points, light settings) to 44 s (13 atoms, 128 k-points, spin-polarised, light settings) on 4 vCPUs, summing to 4.9 min.", "r²SCAN+D4 single point, 19 runs (spin-polarised): from 5 s (26 atoms, 49 k-points, light settings) to 1.8 min (26 atoms, 392 k-points) on 16 vCPUs, summing to 6.0 min.", "r²SCAN+D4 relaxation, 5 runs (13 atoms, spin-polarised): from 33 s (196 k-points, 7 steps) to 3.1 min (192 k-points, 8 steps) on 16 vCPUs (AMD EPYC), summing to 7.5 min.", "r²SCAN+D4 single point with band energies, 2 runs (26 atoms, 392 k-points, spin-polarised): 1.9 min (bands at 102 k-points) and 2.3 min (bands at 20 k-points) on 16 vCPUs (AMD EPYC).", "Together these used 5.0 vCPU-hours."]}}